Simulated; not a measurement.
{"formula": "La3Ni9Si2", "space_group": "Immm", "property": "plasma frequency and Fermi velocity", "method": {"name": "r²SCAN", "program": "The DFT code and BoltzTraP2 26.3.1", "known_error": "In our tests on 28 metals, its plasma frequencies missed the measured ones by 13% in the median and were mostly too high, most of all in the magnets Fe and FeSn, at 1.7 and 2.6 times the measured."}, "notes": ["BoltzTraP2 interpolated the bands from 403 irreducible k-points. The sums over the Fermi surface are at 300 K, without spin–orbit coupling. The plasma frequency is Drude's, unscreened. All electrons are taken to have one mean free path λ, which isn't calculated. Correlations that make electrons heavier are left out."], "structure": {"cell": {"a": 3.905, "b": 9.665, "c": 11.907}, "sites": [["La", "2a", 0, 0, 0], ["La", "4i", 0, 0, 0.3056], ["Ni", "2d", 0.5, 0, 0.5], ["Ni", "8l", 0, 0.2817, 0.1031], ["Ni", "8l", 0, 0.3004, 0.3065], ["Si", "4h", 0, 0.2297, 0.5]], "relaxed_in": "r²SCAN", "starting_structure": "a calculated one from the Alexandria database"}, "values": {"plasma_frequency_eV": 2.9, "rms_fermi_velocity_1e5_m_per_s": 2.82, "resistivity_times_mean_free_path_1e-16_ohm_m2": 17.6, "lowest_plasma_frequency_eV": 1.84, "highest_plasma_frequency_eV": 3.58, "resistivity_times_mean_free_path_along_best_axis_1e-16_ohm_m2": 11.3, "resistivity_times_mean_free_path_along_worst_axis_1e-16_ohm_m2": 39.2}, "ground_state": {"method": "r²SCAN", "program": "dft", "energy_above_hull_meV_per_atom": 94, "magnetic_order": "none"}, "notes_on_the_results": {"notes": ["The plasma frequency is 3.58 eV along a, 3.02 along c and 1.84 along b, with a root mean square of 2.90. On their own k-mesh, these sums have 0.65 states per eV and atom at the Fermi level.", "The resistivity times λ is 11.3 × 10⁻¹⁶ Ω m² along a, 17.6 along c and 39.2 along b, with a harmonic mean of 17.6."]}, "run_times": {"this_property": ["r²SCAN single point with band energies, 5 runs (14 atoms, 192 k-points): from 22 s (bands at 64 k-points) to 56 s (bands at 320 k-points) on 16 vCPUs (Intel Xeon), summing to 3.2 min.", "BoltzTraP2, band interpolation and Boltzmann transport, 3 runs (14 atoms, 9 bands): from 3 s (64 irreducible k-points) to 4 s (403 irreducible k-points) on 4 vCPUs (AMD EPYC), summing to 10 s.", "Together these used 52 vCPU-minutes."]}}